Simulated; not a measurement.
{"material": "amorphous Ge₀.₇B₀.₃O₁.₈₅ on Si", "family": "amorphous insulators on silicon, germanium and other cubic channels", "design": {"channel": "Si", "host": "Ge", "guest": "B", "share": 0.3, "nitrogen": 0}, "what": "one periodic stack of amorphous Ge₀.₇B₀.₃O₁.₈₅ and Si(001), with two interfaces", "formula": "B14Ge32O101Si88", "method": "A stack is periodic, with two abrupt interfaces on Si(001), and has no native oxide, interlayer, hydrogen or fixed charge. The insulator has just enough extra anions to take the electrons of the faces' cut bonds. The insulator was melted and quenched between the faces by the learned potential PET-MAD, with every mass set to 25 u, under restraints that keep the channel whole, its back bonds free of anions, the anions apart and the film unpolarised. Then r²SCAN relaxed it for up to about eight steps at one k-point, with the channel's inner planes held, and lined up the two sides by the potentials at their atoms. The insulator's edges are medians over 6 cells of the glass alone, which PET-MAD quenched and r²SCAN relaxed. They are from PBE0 with 1/ε∞ of exact exchange, in one snapshot of PET-MAD's zero-point and 300 K vibrations. The channel's edges are HSE06's at r²SCAN's lattice, with the valence edge raised as spin–orbit coupling raises r²SCAN's. The code is our DFT code, but for the channel's lattice and spin–orbit shift and the glass's ε∞, which are VASP's.", "check_against_measurements": {"summary": "This method failed its check, against internal photoemission from one group on 12 channels and photoemission from seven groups on silicon. Between channels, a change in the insulator's conduction edge over the channel's valence edge was 0.68 eV off (root mean square), where 0.5 was allowed and predicting no change gives 0.70. A change of insulator was 0.69 eV off for electrons, against 0.64, and 0.87 for holes, against 0.92. Without silica, both were about twice as far off as predicting no change. Against internal photoemission, the conduction edges of insulators other than silica lay 0.5 eV too low on silicon, on average, and 0.5 eV too high on germanium. Barriers for holes were 0.7 eV too high on average, and Al₂O₃'s and HfO₂'s on silicon 0.9 to 2.3 eV too high. Nine of the alloy channels weren't compared, SiGe among them. The channel's gap, which the barrier for electrons subtracts, is unchecked, as are the density, the permittivity and the bonds.", "properties": {}}, "caveats": ["The potential feels no long-range field, and it sets where the ions near the interface end up, and so the interface's dipole. Melting eight pairs again in r²SCAN moved their mean barriers by up to 0.7 eV, and the standard errors leave that out.", "A stack has a gap if r²SCAN gives it over 0.3 eV at its one k-point. The others are averaged in, and the mean is unsound if they are the majority.", "By our own rule, a cell is partly crystallised if its cations' strongest Bragg peak is over half a perfect crystal's. Glassy ones have 0.15 to 0.4 of it, and some lie between.", "The hybrid's gaps of these glasses can miss those of real films by about 2 eV either way. Silica's is 9.9 eV against a measured 8.9 (Afanas'ev and Stesmans, 2000)."], "this_stack": {"electron_barrier_ev": 1.467, "hole_barrier_ev": 5.093, "r2scan_gap_at_one_k_point_ev": 1.25}, "mean_of_all_stacks": {"electron_barrier_ev": null, "hole_barrier_ev": null, "percent_with_a_gap": 20.0}, "partly_crystallised": false, "strongest_bragg_peak_of_the_cations": 0.261, "mean_atom_of_the_channel_faces": {"bonds_to_insulator_anions": 2.062, "bonds_to_insulator_cations": 0.0, "bonds_along_the_face": 0.0, "share_with_under_four_bonds": 0.0}, "largest_force_left_ev_angstrom": 0.06, "quench_ps": 14.7, "structure_from_learned_potential": {"lattice_angstrom": [[10.88, 0.0, 0.0], [0.0, 10.88, 0.0], [0.0, 0.0, 34.499]], "sites_fractional": [["Si", 0.9912, 0.0001, 0.3874], ["Si", 0.1914, 0.2016, 0.3985], ["Si", 0.9944, 0.4684, 0.3958], ["Si", 0.2494, 0.8121, 0.4015], ["Si", 0.4842, 0.981, 0.3915], ["Si", 0.7729, 0.2821, 0.3998], ["Si", 0.4908, 0.5145, 0.403], ["Si", 0.7938, 0.7917, 0.3978], ["Si", 0.1175, 0.3562, 0.3537], ["Si", 0.3653, 0.1274, 0.3588], ["Si", 0.1248, 0.8826, 0.3514], ["Si", 0.3725, 0.6156, 0.3569], ["Si", 0.6225, 0.3855, 0.3624], ["Si", 0.8615, 0.1339, 0.3554], ["Si", 0.6333, 0.8731, 0.3558], ["Si", 0.8858, 0.6282, 0.3607], ["Si", 0.9922, 0.2437, 0.3137], ["Si", 0.2535, 0.0058, 0.3144], ["Si", 0.0019, 0.7464, 0.3161], ["Si", 0.2466, 0.4919, 0.3164], ["Si", 0.499, 0.2551, 0.3198], ["Si", 0.7469, 0.0017, 0.3152], ["Si", 0.4997, 0.7485, 0.317], ["Si", 0.7506, 0.5055, 0.3194], ["Si", 0.125, 0.125, 0.2759], ["Si", 0.375, 0.375, 0.2759], ["Si", 0.125, 0.625, 0.2759], ["Si", 0.375, 0.875, 0.2759], ["Si", 0.625, 0.125, 0.2759], ["Si", 0.875, 0.375, 0.2759], ["Si", 0.625, 0.625, 0.2759], ["Si", 0.875, 0.875, 0.2759], ["Si", 0.0, 0.0, 0.2365], ["Si", 0.25, 0.25, 0.2365], ["Si", 0.0, 0.5, 0.2365], ["Si", 0.25, 0.75, 0.2365], ["Si", 0.5, 0.0, 0.2365], ["Si", 0.75, 0.25, 0.2365], ["Si", 0.5, 0.5, 0.2365], ["Si", 0.75, 0.75, 0.2365], ["Si", 0.125, 0.375, 0.1971], ["Si", 0.375, 0.125, 0.1971], ["Si", 0.125, 0.875, 0.1971], ["Si", 0.375, 0.625, 0.1971], ["Si", 0.625, 0.375, 0.1971], ["Si", 0.875, 0.125, 0.1971], ["Si", 0.625, 0.875, 0.1971], ["Si", 0.875, 0.625, 0.1971], ["Si", 0.0, 0.25, 0.1577], ["Si", 0.25, 0.0, 0.1577], ["Si", 0.0, 0.75, 0.1577], ["Si", 0.25, 0.5, 0.1577], ["Si", 0.5, 0.25, 0.1577], ["Si", 0.75, 0.0, 0.1577], ["Si", 0.5, 0.75, 0.1577], ["Si", 0.75, 0.5, 0.1577], ["Si", 0.125, 0.125, 0.1183], ["Si", 0.375, 0.375, 0.1183], ["Si", 0.125, 0.625, 0.1183], ["Si", 0.375, 0.875, 0.1183], ["Si", 0.625, 0.125, 0.1183], ["Si", 0.875, 0.375, 0.1183], ["Si", 0.625, 0.625, 0.1183], ["Si", 0.875, 0.875, 0.1183], ["Si", 0.9978, 0.0061, 0.0763], ["Si", 0.2435, 0.253, 0.0788], ["Si", 0.0019, 0.4971, 0.0801], ["Si", 0.2423, 0.758, 0.0802], ["Si", 0.4991, 0.0007, 0.0808], ["Si", 0.753, 0.2515, 0.0779], ["Si", 0.4989, 0.5021, 0.08], ["Si", 0.7502, 0.7508, 0.0798], ["Si", 0.1254, 0.3803, 0.0379], ["Si", 0.365, 0.1193, 0.0433], ["Si", 0.1269, 0.8846, 0.0373], ["Si", 0.3664, 0.6266, 0.0447], ["Si", 0.6297, 0.3863, 0.0409], ["Si", 0.8782, 0.133, 0.0343], ["Si", 0.6307, 0.8816, 0.042], ["Si", 0.8737, 0.621, 0.0434], ["Si", 0.9858, 0.2848, 0.9951], ["Si", 0.285, 0.9749, 0.9971], ["Si", 0.0111, 0.7326, 0.0068], ["Si", 0.2264, 0.5352, 0.0014], ["Si", 0.5053, 0.2406, 0.0123], ["Si", 0.7152, 0.0336, 0.0002], ["Si", 0.4849, 0.7634, 0.0112], ["Si", 0.7735, 0.489, 0.9994], ["O", 0.1964, 0.2811, 0.7574], ["O", 0.6392, 0.9841, 0.8094], ["O", 0.5609, 0.6734, 0.9824], ["O", 0.7279, 0.56, 0.9602], ["O", 0.2782, 0.4983, 0.9596], ["Ge", 0.2071, 0.395, 0.8569], ["O", 0.5315, 0.9276, 0.544], ["O", 0.4717, 0.9305, 0.9197], ["O", 0.0226, 0.703, 0.6311], ["O", 0.9824, 0.0861, 0.5653], ["O", 0.5147, 0.1663, 0.6981], ["Ge", 0.2324, 0.4292, 0.4464], ["O", 0.6091, 0.3167, 0.6429], ["Ge", 0.6331, 0.1301, 0.8291], ["O", 0.7165, 0.8748, 0.6593], ["O", 0.5895, 0.7409, 0.4885], ["Ge", 0.4747, 0.804, 0.5174], ["O", 0.3763, 0.1143, 0.5671], ["O", 0.0937, 0.5187, 0.759], ["Ge", 0.9323, 0.8251, 0.6092], ["O", 0.325, 0.047, 0.738], ["O", 0.6376, 0.072, 0.8769], ["O", 0.3034, 0.09, 0.6548], ["Ge", 0.6517, 0.174, 0.6236], ["B", 0.4221, 0.2924, 0.8097], ["O", 0.2418, 0.5438, 0.8742], ["Ge", 0.9301, 0.9976, 0.7379], ["O", 0.8881, 0.8686, 0.5092], ["O", 0.9291, 0.775, 0.9702], ["O", 0.7555, 0.77, 0.8457], ["O", 0.0577, 0.2475, 0.9556], ["O", 0.9841, 0.9477, 0.9351], ["O", 0.4534, 0.9028, 0.6825], ["Ge", 0.4293, 0.6701, 0.5994], ["O", 0.9006, 0.8961, 0.4095], ["B", 0.239, 0.8646, 0.4784], ["O", 0.5995, 0.5827, 0.8145], ["B", 0.7822, 0.9683, 0.6756], ["O", 0.6369, 0.2634, 0.9314], ["O", 0.9713, 0.4399, 0.5143], ["O", 0.7539, 0.4634, 0.7872], ["B", 0.6236, 0.698, 0.4526], ["Ge", 0.4351, 0.4501, 0.7403], ["O", 0.8837, 0.3778, 0.4128], ["O", 0.0634, 0.2863, 0.5528], ["O", 0.2606, 0.0228, 0.9531], ["O", 0.1874, 0.8272, 0.4442], ["O", 0.4196, 0.6892, 0.5489], ["Ge", 0.337, 0.5446, 0.9146], ["B", 0.6116, 0.9313, 0.7745], ["O", 0.3794, 0.6966, 0.9216], ["Ge", 0.9068, 0.8014, 0.8542], ["O", 0.5866, 0.9944, 0.7422], ["O", 0.6056, 0.8056, 0.7749], ["Ge", 0.9705, 0.0487, 0.8956], ["Ge", 0.4791, 0.2948, 0.9268], ["O", 0.5526, 0.0436, 0.6234], ["O", 0.5596, 0.6088, 0.4331], ["O", 0.2709, 0.9762, 0.8683], ["Ge", 0.5615, 0.8976, 0.6454], ["O", 0.0998, 0.1423, 0.8954], ["O", 0.7636, 0.015, 0.5417], ["O", 0.7587, 0.0011, 0.4732], ["O", 0.1174, 0.6352, 0.9938], ["O", 0.2761, 0.6694, 0.3912], ["B", 0.07, 0.1739, 0.5717], ["O", 0.9277, 0.7568, 0.903], ["O", 0.3932, 0.1811, 0.9042], ["Ge", 0.5218, 0.09, 0.5468], ["O", 0.5003, 0.7842, 0.8515], ["Ge", 0.711, 0.1281, 0.9169], ["Ge", 0.6203, 0.7389, 0.8206], ["B", 0.6423, 0.6497, 0.953], ["B", 0.6433, 0.5207, 0.7823], ["B", 0.2282, 0.99, 0.8303], ["O", 0.8105, 0.1604, 0.6143], ["O", 0.6761, 0.2769, 0.7411], ["O", 0.1395, 0.5508, 0.5673], ["B", 0.9471, 0.8275, 0.9344], ["O", 0.8762, 0.3858, 0.9869], ["O", 0.4899, 0.1999, 0.8266], ["O", 0.4424, 0.3234, 0.7722], ["O", 0.8472, 0.2787, 0.5357], ["O", 0.3814, 0.4489, 0.4288], ["O", 0.7139, 0.2308, 0.4405], ["B", 0.1983, 0.5893, 0.7564], ["O", 0.8629, 0.163, 0.9068], ["O", 0.4622, 0.4425, 0.9086], ["O", 0.754, 0.2315, 0.821], ["O", 0.3824, 0.879, 0.4049], ["O", 0.9398, 0.9629, 0.8542], ["O", 0.5445, 0.0344, 0.4309], ["O", 0.3153, 0.5459, 0.7558], ["B", 0.9614, 0.3312, 0.5338], ["Ge", 0.4995, 0.783, 0.9012], ["Ge", 0.101, 0.5325, 0.5176], ["O", 0.3506, 0.319, 0.619], ["O", 0.7261, 0.0132, 0.9535], ["O", 0.9399, 0.3013, 0.7649], ["Ge", 0.1388, 0.6798, 0.5963], ["O", 0.5436, 0.1513, 0.5], ["O", 0.7314, 0.7444, 0.4382], ["Ge", 0.3474, 0.0282, 0.9089], ["O", 0.8063, 0.0862, 0.7522], ["O", 0.5383, 0.7751, 0.6151], ["O", 0.0532, 0.6741, 0.4992], ["O", 0.6274, 0.1889, 0.571], ["O", 0.01, 0.7169, 0.8266], ["Ge", 0.828, 0.145, 0.5637], ["O", 0.6358, 0.7131, 0.9192], ["O", 0.0793, 0.3787, 0.8279], ["O", 0.4139, 0.4258, 0.6912], ["O", 0.095, 0.5017, 0.4305], ["O", 0.6051, 0.1336, 0.0028], ["O", 0.3395, 0.3496, 0.8337], ["O", 0.1535, 0.1529, 0.5996], ["O", 0.2148, 0.2697, 0.4406], ["O", 0.9528, 0.8696, 0.7687], ["O", 0.2333, 0.4754, 0.4951], ["Ge", 0.3079, 0.167, 0.6103], ["O", 0.1892, 0.886, 0.813], ["Ge", 0.0355, 0.8212, 0.5172], ["O", 0.5773, 0.5193, 0.7485], ["Ge", 0.7852, 0.3089, 0.7765], ["O", 0.0909, 0.0922, 0.411], ["Ge", 0.4021, 0.0541, 0.6933], ["O", 0.072, 0.0677, 0.738], ["O", 0.3604, 0.8516, 0.4856], ["O", 0.1614, 0.9125, 0.5063], ["O", 0.2804, 0.7066, 0.6174], ["O", 0.3866, 0.8645, 0.9951], ["B", 0.8048, 0.9638, 0.5078], ["Ge", 0.6415, 0.1072, 0.4627], ["O", 0.8941, 0.9403, 0.6911], ["Ge", 0.6585, 0.1277, 0.7229], ["Ge", 0.0823, 0.7966, 0.7881], ["B", 0.1068, 0.2447, 0.9184], ["O", 0.1805, 0.7145, 0.7584], ["O", 0.0603, 0.805, 0.569], ["O", 0.2238, 0.1009, 0.8115], ["O", 0.731, 0.086, 0.6778], ["Ge", 0.2039, 0.1206, 0.7603], ["O", 0.1719, 0.3413, 0.9046], ["O", 0.4311, 0.2958, 0.9754], ["Ge", 0.4669, 0.395, 0.6441], ["Ge", 0.0774, 0.3703, 0.7764], ["O", 0.4833, 0.5326, 0.6181]]}, "structure_after_r2scan": {"lattice_angstrom": [[10.88, 0.0, 0.0], [0.0, 10.88, 0.0], [0.0, 0.0, 34.499]], "sites_fractional": [["Si", 0.9936, 0.0019, 0.384], ["Si", 0.1963, 0.2018, 0.3956], ["Si", 0.9973, 0.4659, 0.3931], ["Si", 0.2528, 0.8121, 0.3995], ["Si", 0.4912, 0.9797, 0.3896], ["Si", 0.7742, 0.2803, 0.3971], ["Si", 0.4937, 0.5139, 0.4001], ["Si", 0.7976, 0.7895, 0.394], ["Si", 0.1218, 0.3557, 0.3518], ["Si", 0.3709, 0.128, 0.3584], ["Si", 0.1265, 0.8828, 0.3499], ["Si", 0.3764, 0.6153, 0.3544], ["Si", 0.6233, 0.3842, 0.3609], ["Si", 0.8622, 0.1345, 0.3537], ["Si", 0.636, 0.8711, 0.3537], ["Si", 0.8888, 0.6257, 0.3592], ["Si", 0.9931, 0.2443, 0.3127], ["Si", 0.2567, 0.0069, 0.3141], ["Si", 0.0028, 0.7464, 0.3152], ["Si", 0.2485, 0.4928, 0.3152], ["Si", 0.5001, 0.2551, 0.3187], ["Si", 0.748, 0.0019, 0.3141], ["Si", 0.5003, 0.7484, 0.3159], ["Si", 0.7514, 0.5053, 0.3185], ["Si", 0.125, 0.125, 0.2759], ["Si", 0.375, 0.375, 0.2759], ["Si", 0.125, 0.625, 0.2759], ["Si", 0.375, 0.875, 0.2759], ["Si", 0.625, 0.125, 0.2759], ["Si", 0.875, 0.375, 0.2759], ["Si", 0.625, 0.625, 0.2759], ["Si", 0.875, 0.875, 0.2759], ["Si", 0.0, 0.0, 0.2365], ["Si", 0.25, 0.25, 0.2365], ["Si", 0.0, 0.5, 0.2365], ["Si", 0.25, 0.75, 0.2365], ["Si", 0.5, 0.0, 0.2365], ["Si", 0.75, 0.25, 0.2365], ["Si", 0.5, 0.5, 0.2365], ["Si", 0.75, 0.75, 0.2365], ["Si", 0.125, 0.375, 0.1971], ["Si", 0.375, 0.125, 0.1971], ["Si", 0.125, 0.875, 0.1971], ["Si", 0.375, 0.625, 0.1971], ["Si", 0.625, 0.375, 0.1971], ["Si", 0.875, 0.125, 0.1971], ["Si", 0.625, 0.875, 0.1971], ["Si", 0.875, 0.625, 0.1971], ["Si", 0.0, 0.25, 0.1577], ["Si", 0.25, 0.0, 0.1577], ["Si", 0.0, 0.75, 0.1577], ["Si", 0.25, 0.5, 0.1577], ["Si", 0.5, 0.25, 0.1577], ["Si", 0.75, 0.0, 0.1577], ["Si", 0.5, 0.75, 0.1577], ["Si", 0.75, 0.5, 0.1577], ["Si", 0.125, 0.125, 0.1183], ["Si", 0.375, 0.375, 0.1183], ["Si", 0.125, 0.625, 0.1183], ["Si", 0.375, 0.875, 0.1183], ["Si", 0.625, 0.125, 0.1183], ["Si", 0.875, 0.375, 0.1183], ["Si", 0.625, 0.625, 0.1183], ["Si", 0.875, 0.875, 0.1183], ["Si", 0.9979, 0.0047, 0.0759], ["Si", 0.2457, 0.2507, 0.078], ["Si", 0.0023, 0.496, 0.0798], ["Si", 0.2438, 0.7557, 0.0798], ["Si", 0.5003, 0.9999, 0.0801], ["Si", 0.7524, 0.2503, 0.0773], ["Si", 0.4999, 0.5003, 0.0793], ["Si", 0.7506, 0.7502, 0.0792], ["Si", 0.1245, 0.3777, 0.037], ["Si", 0.3672, 0.1172, 0.0412], ["Si", 0.1248, 0.8795, 0.0367], ["Si", 0.3665, 0.6242, 0.0435], ["Si", 0.6278, 0.3821, 0.039], ["Si", 0.8756, 0.1294, 0.033], ["Si", 0.63, 0.8799, 0.0404], ["Si", 0.8733, 0.6181, 0.0423], ["Si", 0.9826, 0.2817, 0.9949], ["Si", 0.2835, 0.9678, 0.9973], ["Si", 0.0118, 0.7264, 0.0051], ["Si", 0.2246, 0.5332, 0.0008], ["Si", 0.5073, 0.2355, 0.0084], ["Si", 0.7139, 0.0294, 0.9973], ["Si", 0.4839, 0.7616, 0.0098], ["Si", 0.7742, 0.4841, 0.9984], ["O", 0.2058, 0.256, 0.7562], ["O", 0.5674, 0.0201, 0.7961], ["O", 0.5575, 0.6756, 0.979], ["O", 0.7252, 0.5541, 0.959], ["O", 0.2803, 0.4887, 0.9597], ["Ge", 0.2056, 0.382, 0.8582], ["O", 0.5423, 0.9023, 0.5406], ["O", 0.4704, 0.9227, 0.917], ["O", 0.0529, 0.695, 0.6344], ["O", 0.0061, 0.0605, 0.5619], ["O", 0.5269, 0.1427, 0.6962], ["Ge", 0.2347, 0.4277, 0.4442], ["O", 0.6322, 0.2866, 0.638], ["Ge", 0.6233, 0.1294, 0.828], ["O", 0.7325, 0.857, 0.6579], ["O", 0.6191, 0.7073, 0.4892], ["Ge", 0.4987, 0.7699, 0.5157], ["O", 0.3996, 0.1015, 0.5658], ["O", 0.1118, 0.493, 0.762], ["Ge", 0.9693, 0.8277, 0.6174], ["O", 0.3386, 0.0249, 0.7369], ["O", 0.6444, 0.044, 0.8705], ["O", 0.3182, 0.0616, 0.6526], ["Ge", 0.6783, 0.1388, 0.6237], ["B", 0.429, 0.3013, 0.8115], ["O", 0.232, 0.5336, 0.8738], ["Ge", 0.9441, 0.9789, 0.7384], ["O", 0.9453, 0.8868, 0.4939], ["O", 0.9264, 0.7651, 0.9684], ["O", 0.7577, 0.8103, 0.837], ["O", 0.0509, 0.2371, 0.9549], ["O", 0.9864, 0.9367, 0.9331], ["O", 0.4625, 0.878, 0.6805], ["Ge", 0.4516, 0.6414, 0.5984], ["O", 0.9026, 0.8955, 0.4042], ["B", 0.2691, 0.8245, 0.4779], ["O", 0.6435, 0.5836, 0.8156], ["B", 0.796, 0.9507, 0.6747], ["O", 0.6317, 0.2476, 0.9199], ["O", 0.9777, 0.4154, 0.5139], ["O", 0.7675, 0.4424, 0.785], ["B", 0.641, 0.6846, 0.4506], ["Ge", 0.454, 0.438, 0.7404], ["O", 0.886, 0.3754, 0.4096], ["O", 0.0752, 0.2665, 0.5528], ["O", 0.2534, 0.0137, 0.9528], ["O", 0.2026, 0.817, 0.4443], ["O", 0.4482, 0.6556, 0.5478], ["Ge", 0.3308, 0.5331, 0.9141], ["B", 0.5946, 0.9288, 0.7699], ["O", 0.3734, 0.6859, 0.9189], ["Ge", 0.9074, 0.8009, 0.8531], ["O", 0.6247, 0.9592, 0.733], ["O", 0.587, 0.8066, 0.7773], ["Ge", 0.9742, 0.0401, 0.8946], ["Ge", 0.4739, 0.28, 0.9217], ["O", 0.5687, 0.0163, 0.6217], ["O", 0.5729, 0.6044, 0.4287], ["O", 0.2624, 0.9527, 0.8691], ["Ge", 0.5754, 0.8721, 0.6451], ["O", 0.1021, 0.135, 0.8949], ["O", 0.7959, 0.9745, 0.537], ["O", 0.7832, 0.0029, 0.4687], ["O", 0.1186, 0.6333, 0.9891], ["O", 0.2768, 0.6711, 0.3867], ["B", 0.0882, 0.1519, 0.57], ["O", 0.9088, 0.7529, 0.9014], ["O", 0.3843, 0.1646, 0.9004], ["Ge", 0.541, 0.0635, 0.5452], ["O", 0.4985, 0.7681, 0.8512], ["Ge", 0.7073, 0.1076, 0.9126], ["Ge", 0.6233, 0.7392, 0.8213], ["B", 0.6415, 0.6444, 0.9514], ["B", 0.6647, 0.5128, 0.7833], ["B", 0.2329, 0.9705, 0.8307], ["O", 0.8359, 0.122, 0.6119], ["O", 0.6918, 0.2616, 0.7364], ["O", 0.1456, 0.5341, 0.5671], ["B", 0.9407, 0.8196, 0.9332], ["O", 0.8754, 0.3824, 0.9833], ["O", 0.5045, 0.2356, 0.8355], ["O", 0.4591, 0.3132, 0.7728], ["O", 0.8633, 0.2427, 0.5322], ["O", 0.3838, 0.4516, 0.4268], ["O", 0.714, 0.2276, 0.4375], ["B", 0.2109, 0.5683, 0.7565], ["O", 0.858, 0.148, 0.9013], ["O", 0.4474, 0.4257, 0.9021], ["O", 0.7592, 0.2052, 0.8164], ["O", 0.3851, 0.8797, 0.4007], ["O", 0.9629, 0.9549, 0.8516], ["O", 0.5568, 0.0211, 0.4297], ["O", 0.3274, 0.5335, 0.7475], ["B", 0.9723, 0.3052, 0.533], ["Ge", 0.4963, 0.7721, 0.9013], ["Ge", 0.1012, 0.5162, 0.5179], ["O", 0.37, 0.2948, 0.6212], ["O", 0.7272, 0.9982, 0.9503], ["O", 0.9517, 0.2846, 0.7618], ["Ge", 0.1547, 0.6625, 0.5962], ["O", 0.5594, 0.1311, 0.4993], ["O", 0.74, 0.7446, 0.4353], ["Ge", 0.339, 0.014, 0.9093], ["O", 0.823, 0.0744, 0.7498], ["O", 0.558, 0.7491, 0.6144], ["O", 0.0412, 0.6558, 0.5015], ["O", 0.6599, 0.146, 0.5691], ["O", 0.0074, 0.7048, 0.8274], ["Ge", 0.8459, 0.1092, 0.561], ["O", 0.6352, 0.7018, 0.916], ["O", 0.0797, 0.3483, 0.8291], ["O", 0.4526, 0.4076, 0.6909], ["O", 0.0971, 0.5002, 0.428], ["O", 0.6068, 0.1332, 0.994], ["O", 0.3263, 0.3568, 0.8257], ["O", 0.1759, 0.1305, 0.5965], ["O", 0.2202, 0.2687, 0.4378], ["O", 0.9621, 0.8451, 0.7659], ["O", 0.2338, 0.4708, 0.4932], ["Ge", 0.3282, 0.1449, 0.6095], ["O", 0.1965, 0.8734, 0.8089], ["Ge", 0.0581, 0.8059, 0.5178], ["O", 0.5871, 0.5187, 0.7517], ["Ge", 0.7969, 0.2882, 0.7742], ["O", 0.0944, 0.0936, 0.4072], ["Ge", 0.4141, 0.03, 0.6923], ["O", 0.0899, 0.0412, 0.7368], ["O", 0.3909, 0.7985, 0.4789], ["O", 0.2088, 0.8559, 0.5114], ["O", 0.302, 0.6839, 0.6136], ["O", 0.3861, 0.8596, 0.9911], ["B", 0.8401, 0.954, 0.5003], ["Ge", 0.6554, 0.0978, 0.4605], ["O", 0.9075, 0.9262, 0.6905], ["Ge", 0.6732, 0.1101, 0.721], ["Ge", 0.088, 0.7752, 0.7891], ["B", 0.1078, 0.2344, 0.9194], ["O", 0.1866, 0.6922, 0.7596], ["O", 0.0688, 0.7883, 0.57], ["O", 0.2418, 0.0824, 0.812], ["O", 0.7459, 0.071, 0.6747], ["Ge", 0.2184, 0.0965, 0.7612], ["O", 0.1781, 0.3293, 0.9061], ["O", 0.4347, 0.2882, 0.9706], ["Ge", 0.493, 0.3677, 0.6439], ["Ge", 0.0899, 0.3439, 0.7781], ["O", 0.5062, 0.5027, 0.6158]]}, "definitions": "The barrier for holes is the channel's valence edge less the insulator's, and that for electrons is the insulator's conduction edge less the channel's. By our own rule, the glass's valence edge passes over one filled level for every 20 anions, which in oxides usually puts it 0.2 to 0.7 eV under the highest, and with nitrogen can put it further. Its conduction edge passes over up to as many empty levels that are spread over fewer than ten atoms.", "notes_on_the_results": {"why_null": "Most of this design's stacks have no gap, so charge can cross their interfaces and pin the line-up. The mean barriers are left null, as are those of each stack with no gap."}, "run_times": ["r²SCAN and HSE06 on the channel's crystal in our DFT code (8 atoms): 26 s on 16 vCPUs (Intel Xeon).", "melt, quench and vibrations of the glass with PET-MAD, 6 runs (114 atoms): 2,451 to 2,650 s each on 4 vCPUs (AMD EPYC).", "r²SCAN relaxation of the glass in our DFT code, 6 runs (114 atoms): 265 to 439 s each on 16 vCPUs (AMD EPYC, Intel Xeon).", "levels of the glass in our DFT code, once with HSE06 and twice with dielectric-dependent PBE0, 6 runs (114 atoms): 340 to 924 s each on 16 vCPUs (AMD EPYC, Intel Xeon).", "melt and quench of the insulator on the channel with PET-MAD, 10 runs (235 atoms): 533 to 1,844 s each on 16 vCPUs (AMD EPYC, Intel Xeon).", "r²SCAN relaxation of the stack in our DFT code, 10 runs (235 atoms): 141 to 675 s each on 16 vCPUs (AMD EPYC, Intel Xeon)."]}